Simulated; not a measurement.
{"formula": "Mg6PdCd2", "space_group": "P-62m", "property": "Bader charges", "method": {"name": "r²SCAN, with Bader's analysis of the density", "program": "our DFT code", "known_error": "In our tests on over 100 crystals, our DFT code's and VASP's mean charges of an element differed by 0.01 e in the median, and by about 0.3 e at most, in perchlorates, where our DFT code's match a calculation with all the electrons."}, "notes": ["A Bader charge is not an oxidation state: in a salt it's usually smaller, and in an alloy it also counts how the atoms share the space.", "Our own script averages the atoms' charges, and gives any maximum of the density on a bond between two like atoms of a non-metal or metalloid to those atoms.", "Electrons between the atoms, as in an electride, count as an atom's unless the density has a maximum there."], "structure": {"cell": {"a": 8.075, "c": 3.238}, "sites": [["Mg", "3f", 0.3693, 0, 0], ["Mg", "3g", 0.7343, 0, 0.5], ["Pd", "1a", 0, 0, 0], ["Cd", "2d", "1/3", "2/3", 0.5]], "relaxed_in": "r²SCAN", "starting_structure": "a calculated one from the Open Quantum Materials Database"}, "values": {"mean_charges_e": {"Mg": 1.4, "Pd": -3.68, "Cd": -2.37}, "mean_basin_volumes_Å3": {"Mg": 8.1, "Pd": 46.5, "Cd": 43.8}}, "ground_state": {"method": "r²SCAN", "program": "our DFT code", "energy_above_hull_meV_per_atom": 0, "magnetic_order": "none"}, "run_times": {"this_property": ["Our DFT code, r²SCAN single point with Bader charges (9 atoms, 540 k-points): 43 s on 4 vCPUs (Intel Xeon)."]}}